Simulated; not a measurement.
{"formula": "Nd(IO3)3", "space_group": "P2_1/c", "property": "point defect", "of": {"defect": "interstitial O"}, "method": {"name": "r²SCAN supercell at one k-point, searched from several starting structures in PBEsol, relaxed in VASP, given its energies by single points in our DFT code, corrected for its size, and set against HSE06's band edges", "program": "VASP 6.6.1 for the supercells' structures, with our DFT code for their energies, our DFT code for the band edges and the permittivity, and pydefect 0.10.1 for the correction", "known_error": "This sort of defect wasn't checked systematically, but donors' levels deeper than 0.1 eV were 0.4 eV from measured ones on average, and anion vacancies' 0.6 eV; formation energies were 0.5 eV off for Schottky and Frenkel pairs, nearly all in halides, and a like calculation of neutral oxygen vacancies was 0.8 eV off. All those tests but the oxygen vacancies' had VASP's energies for the supercells, and not our DFT code's. The cells weren't relaxed again in our DFT code, which would usually change the energies only slightly. A capture's relaxation and emission peak are more sensitive to that."}, "notes": ["Charges from +2 to −2 were calculated, in a supercell of 104 atoms whose images lie 10.7 Å apart. There, at one mean-value k-point, away from Γ, VASP relaxed 18 defect structures with PBEsol, and then, with r²SCAN, the best at each charge that the defect held. A relaxation stops, often at its first step in the second functional, once it is predicted to gain under 4 meV more in the first or 8 meV in the second, and that gain is counted. One that runs out of steps may have up to 50 meV left. The size correction (after Kumagai and Oba) uses a static permittivity of 8.8 to 15.2 by axis.", "The remaining notes are on the crystal's structure and ground state.", "Nd is calculated as trivalent, with its 4f electrons held in the core, so their moment and levels are left out. Its PAW file is pslibrary's, regenerated with an added f projector that was set by agreement with VASP.", "The gap in r²SCAN is usually too narrow, but the 4f levels that are left out, above all Pr's and Tb's, can really lie inside a wide gap, and make the real one narrower still.", "The ground state's values with spin–orbit coupling are our DFT code's without it, plus the changes that VASP finds in r²SCAN, since our DFT code can't add it with our PAW files that hold 4f electrons in the core."], "caution": "Some of these results are doubtful; see the notes after them.", "values": {"host_band_gap_eV": 4.91, "stable_charges": [2, 1, 0, -2], "transition_levels": [{"charges": "+2/+1", "above_valence_band_eV": 1.38, "below_conduction_band_eV": 3.53}, {"charges": "+1/0", "above_valence_band_eV": 1.52, "below_conduction_band_eV": 3.39}, {"charges": "0/-2", "above_valence_band_eV": 2.42, "below_conduction_band_eV": 2.48}], "formation_energy_with_fermi_level_at_valence_band_top_eV": {"+2": -1.34, "+1": 0.03, "0": 1.55, "-1": 4.3, "-2": 6.4}, "formation_energy_with_fermi_level_in_mid_gap_eV": 1.5, "growth_for_these_energies": {"chemical_potentials_from_elements_at_0_K_eV": {"O": -0.09}, "in_equilibrium_with": ["I₂ gas at 1000 K and 1 bar", "solid Nd₃IO₈ (structure by analogy)"]}, "unpaired_electrons": {"+2": 2, "+1": 1, "0": 0, "-2": 0}, "capture_of_a_carrier": {"charge_before": -1, "captures": "hole", "zero_phonon_line_eV": 2.74, "relaxation_energy_eV": null, "mean_phonon_energy_meV": null, "huang_rhys_factor": null, "classical_barrier_to_nonradiative_capture_eV": null, "emission_peak_if_radiative_eV": null, "emission_width_at_300_K_eV": null}}, "structure": {"cell": {"a": 8.866, "b": 5.947, "c": 16.839, "beta": 114.56}, "sites": [["Nd", "4e", 0.1396, 0.2313, 0.0996], ["I", "4e", 0.0703, 0.1863, 0.3507], ["I", "4e", 0.3591, 0.6393, 0.5225], ["I", "4e", 0.4168, 0.5916, 0.801], ["O", "4e", 0.0609, 0.0528, 0.703], ["O", "4e", 0.0931, 0.0894, 0.458], ["O", "4e", 0.0952, 0.609, 0.67], ["O", "4e", 0.1349, 0.5975, 0.4911], ["O", "4e", 0.3338, 0.5892, 0.8829], ["O", "4e", 0.3428, 0.1834, 0.2548], ["O", "4e", 0.3595, 0.0859, 0.9471], ["O", "4e", 0.3702, 0.5003, 0.1329], ["O", "4e", 0.4028, 0.0304, 0.1194]], "relaxed_in": "r²SCAN", "starting_structure": "a calculated one from the Materials Project"}, "ground_state": {"method": "r²SCAN", "program": "our DFT code", "energy_above_hull_meV_per_atom": 0, "magnetic_order_without_4f_moments": "none"}, "notes_on_the_results": {"notes": ["Aligned by the mean electrostatic potential, HSE06's valence-band top lies 0.66 eV below r²SCAN's, and its conduction-band bottom 0.35 eV above r²SCAN's, whose gap is 3.90 eV with the supercell's settings. These values leave out spin–orbit coupling, which narrows the ground state's gap by 0.09 eV. The 4f electrons of Nd are held in the core, so any band edge, level or trapping that they would bring is left out. Unless it is said below, a deep level stays put while those edges move, so its depth changes by that edge's shift.", "The formation energies and levels are from single points in our DFT code with r²SCAN, at the same k-point, on the structures that VASP relaxed: the perfect cell's and the defect's at charges of +2, +1, 0, −1 and −2. The elements' energies are our DFT code's too, as the chemical potentials are. The structures, the spins, the orbitals that decide which states count and the relaxation that follows a capture are VASP's. So are r²SCAN's own gap and band edges above, and the energy by which the perfect crystal traps a carrier, which therefore compares only roughly with the energies here. Our DFT code holds the 4f electrons of Nd in the core too, with an f projector that was set by agreement with VASP.", "The level (0/−2) takes more than one electron at once (negative U), and there the charge −1 lies 0.32 eV higher.", "At a charge of −2, it has 2 I at 1.94 to 2.29 Å and 1 Nd at 2.48 Å, and one O atom has moved 0.7 Å away from it. At a charge of 0, it has 1 O at 1.48 Å. At a charge of +1, with one unpaired electron and 88% of the atoms' spin on two O, it has 1 O at 1.32 Å. At a charge of +2, with two unpaired electrons and 91% of the atoms' spin on two O, it has 1 O at 1.24 Å, and one I atom has moved 1.0 Å away from it.", "By these energies the crystal can't form from I₂ and O₂ at 1000 K and 1 bar (−1.06 eV for I and −1.10 eV for O), so the growth that needs the least of those gases is taken, whether or not it is the best. The competing phases have Nd only as trivalent, so a real phase with another valence could raise the defect's least cost. From its element at 0 K, whatever else that would form, it costs 0.09 eV less.", "At a charge of −1 the defect can capture a hole from the valence-band top, which frees 2.74 eV. The energy that the atoms then give to phonons is uncertain, since before they move the captured carrier may lie partly in a band, so it isn't given, and nor is what follows from it. Any error in HSE06's gap passes into these energies. This capture is at the level (0/−1), 2.74 eV above the valence-band top and 2.16 eV below the conduction-band bottom. That isn't among the levels above, since the state at a charge of −1 misses being stable by 0.32 eV where it comes nearest. In that state, with one unpaired electron and 90% of the atoms' spin on two O, it has 2 I at 1.95 to 2.45 Å, 1 O at 2.11 Å and 1 Nd at 2.52 Å. The hole is taken from its band's edge, though by this method it first traps itself in this crystal, by 0.54 eV, which would lower the zero-phonon line by as much.", "With the Fermi level less than 0.67 eV above the valence-band top, or less than 1.70 eV below the conduction-band bottom, its energy is below zero, so it would form until it had pushed the Fermi level back.", "The charge +1 is stable by only 0.07 eV, which is within this method's error, so it may not be stable at all. Each charge's spin was chosen at a k-point that splits degenerate levels, and in PBEsol unless another came close there, so a higher one may be the true one. Only its likeliest places were calculated, so a lower one may have been missed. Only the nearest neighbours are listed, so longer bonds may be left out. HSE06 often makes so wide a gap too narrow, by a few tenths of an eV or, in the widest, by over 2 eV, so levels may lie further from one edge or both than is given, and one just inside the true gap may be missed. The edges' error also passes into the formation energies of charged states, and of those with a shallow or localised carrier."]}, "run_times": {"this_property": ["Our DFT code, r²SCAN single point (52 atoms, 12 k-points): 10 s on 16 vCPUs (AMD EPYC).", "Our DFT code, HSE06 single point with band energies (52 atoms, 8 k-points, bands at 2 k-points): 5.0 min on 32 vCPUs (Intel Xeon).", "Our DFT code, r²SCAN single point with band energies (52 atoms, 30 k-points, bands at 4 k-points): 18 s on 16 vCPUs (Intel Xeon).", "Our DFT code, r²SCAN DFPT Γ-point phonons, permittivity and Born charges with their ground state (52 atoms, 12 k-points, 48-point k-mesh for the field's response in a reduced basis): 86 min on 16 vCPUs (AMD EPYC).", "pydefect, finite-size charge corrections, 18 runs: 2 to 4 s each on 4 vCPUs, summing to 49 s.", "Our DFT code, r²SCAN single point, 6 runs (1 k-point): from 23 s to 4.4 min (both of those: 105 atoms, spin-polarised, charged cell) on 16 vCPUs (Intel Xeon), summing to 8.5 min.", "Its runs, timed or not, include those on the perfect crystal, and any on an element, but not those behind its hull of competing phases."]}}